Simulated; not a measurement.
{"formula": "MgFe3B4", "space_group": "Cmcm", "property": "relaxed structure and formation energy", "method": {"name": "r²SCAN", "program": "dft", "known_error": "On magnetic metals in our tests, it missed measured formation enthalpies by 0.08 eV per atom and volumes by 2% on average. Its competing phases and elements may have used any of our builds. Put on one zero, their energies agreed within 0.13 meV per atom in nine of ten, but about one magnetic run in fifty ended in another state."}, "notes": ["A learned potential took the relaxation's first steps, and DFT finished it. No distortion of lower symmetry was looked for, except any that an order of spins or orbitals brings, so the crystal may be unstable against one.", "The hull is built from a list of measured and predicted phases of these elements, in the same method. Most of those were relaxed by a learned potential and then loosely by DFT, which in a few left the potential's cell as it was.", "In our tests the cohesive energies of 22 transition metals missed by 0.4 eV per atom on average, and a compound carries its elements' errors in proportion.", "The states at the Fermi level are averaged over about 0.1 eV.", "A label such as Fe1 counts that element's sites, in the structure's order.", "The formation energy is relative to hcp Mg, ferromagnetic bcc Fe and α-rhombohedral B.", "Our list of phases has no other structure of this formula, so none was compared.", "r²SCAN puts the magnetic metals Cr, Fe and Co too low in energy beside many of their compounds, so one that has been made can seem unstable, most of all where that element is among its competing phases. In our tests, the formation energies of CoSb, Co₂P, Zr₂Co, HfCo₂, FeGe, FeSi and Cr₃Si lay about 0.1 to 0.2 eV per atom above measured ones, but those of Pt's alloys with Cr or Fe (CrPt₃, FePt, FePt₃ and Fe₃Pt) lay about as far below.", "r²SCAN can give a metal moments that are too large, or that the real one lacks, and can choose the wrong order."], "caution": "Some of these results are doubtful; see the notes after them.", "structure": {"cell": {"a": 2.832, "b": 10.991, "c": 9.019}, "sites": [["Mg", "4a", 0, 0, 0], ["Fe", "4c", 0, 0.4918, 0.25], ["Fe", "8f", 0, 0.2927, 0.6083], ["B", "4c", 0, 0.1309, 0.25], ["B", "4c", 0, 0.8567, 0.25], ["B", "8f", 0, 0.3404, 0.1148]], "relaxed_in": "r²SCAN", "before_relaxation": {"source": "a guess, made by putting other elements into another crystal's structure, and relaxing or resizing it with learned potentials", "space_group": "Cmcm", "cell": {"a": 2.778, "b": 10.982, "c": 9.022}, "sites": [["Mg", "4a", 0, 0, 0], ["Fe", "4c", 0, 0.4881, 0.25], ["Fe", "8f", 0, 0.2973, 0.6075], ["B", "4c", 0, 0.1272, 0.25], ["B", "4c", 0, 0.8515, 0.25], ["B", "8f", 0, 0.3393, 0.113]]}}, "values": {"formation_energy_eV_per_atom": -0.078, "energy_above_hull_meV_per_atom": 155, "cohesive_energy_eV_per_atom": 5.14, "band_gap_eV": 0.0, "states_at_fermi_level_per_eV_per_atom": 0.27, "unenhanced_sommerfeld_coefficient_mJ_per_K2_per_mol_of_atoms": 0.63, "density_g_per_cm3": 5.56, "volume_Å3_per_atom": 8.77, "magnetic_order": "ferrimagnetic", "kind_of_order_is_decided_in_this_method": false, "net_moment_μB_per_formula_unit": 1.26, "dimensions_of_bonding": 3, "is_polar": false, "nearest_neighbours_Å": {"B–B": 1.88, "Fe–B": 2.04, "Mg–B": 2.48}, "neighbours": {"Mg": "8 B (4 at 2.48, 2 at 2.67 and 2 at 2.75 Å), 8 Fe (4 at 2.66 and 4 at 2.85 Å) and 2 Mg at 2.83 Å", "Fe1": "6 B (2 at 2.05, 2 at 2.06 and 2 at 2.08 Å), 4 Mg at 2.66 Å and 4 Fe (2 at 2.69 and 2 at 2.83 Å)", "Fe2": "6 B (2 at 2.04 and 4 at 2.08 Å), 6 Fe at 2.56 to 2.83 Å and 2 Mg at 2.85 Å", "B1": "6 Fe at 2.08 Å and 2 Mg at 2.67 Å", "B2": "4 B at 1.88 Å, 4 Fe (2 at 2.05 and 2 at 2.08 Å) and 2 Mg at 2.75 Å", "B3": "2 B at 1.88 Å, 4 Fe (2 at 2.04, 1 at 2.06 and 1 at 2.08 Å) and 2 Mg at 2.48 Å"}, "lowest_mixture_of_other_formulas": [{"formula": "FeB", "space_group": "Cmcm", "share_of_atoms": 0.75, "formation_energy_eV_per_atom": -0.265, "structure_is_from": "the Materials Project"}, {"formula": "MgB2", "space_group": "P6/mmm", "share_of_atoms": 0.188, "formation_energy_eV_per_atom": -0.182, "structure_is_from": "the Materials Project"}, {"formula": "Mg", "share_of_atoms": 0.062}], "energy_above_that_mixture_meV_per_atom": 155}, "notes_on_the_results": {"notes": ["The relaxed crystal is itself among the listed phases, one built by analogy with a form of MgOs₃B₄.", "The magnetic order is undecided, since the lowest states are too close to rank with confidence.", "In its magnetic order, a distortion shifts atoms by up to 0.04 Å, which is averaged out in the structure that is given.", "Its electrons could fill whole bands, but these overlap the next by at least 0.89 eV."]}, "run_times": {"relaxation_and_ground_state": ["The learned potential PET-OMat, first guess at the structure, which DFT may not use (16 atoms): 15 s on 4 vCPUs (AMD EPYC).", "r²SCAN single point, 7 runs (16 atoms): from 15 s (240 k-points, light settings) to 50 s (192 k-points, spin-polarised, light settings) on 4 vCPUs (Intel Xeon), summing to 3.7 min.", "r²SCAN single point, 32 runs (spin-polarised): from 10 s (16 atoms, 240 k-points, light settings) to 86 s (64 atoms, 80 k-points, light settings) on 16 vCPUs, summing to 18 min.", "r²SCAN relaxation, 10 runs (spin-polarised): from 29 s (16 atoms, 324 k-points, 7 steps) to 80 s (32 atoms, 144 k-points, 7 steps) on 16 vCPUs (Intel Xeon), summing to 8.9 min.", "r²SCAN single point (16 atoms, 240 k-points, spin-polarised, light settings): 3.4 min on 16 vCPUs (Intel Xeon).", "r²SCAN single point with band energies (16 atoms, 648 k-points, bands at 273 k-points, spin-polarised): 75 s on 16 vCPUs (Intel Xeon).", "Together these used 8.7 vCPU-hours."]}}